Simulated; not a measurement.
{"reaction": "[Sn(C₂H₃N₃)(H₂O)₃]²⁺ + C₂H₃N₃ ⇌ [Sn(C₂H₃N₃)₂(H₂O)₃]²⁺", "what": "Binding of C₂H₃N₃, to give Sn(II) with 2 × 1,2,4-triazole, at a net charge of +2", "ligand": {"name": "1,2,4-triazole", "as_a_neutral_molecule": "C₂H₃N₃", "SMILES_without_its_movable_protons,_and_with_its_donors_numbered": "c1[n:3]c[n-:1][n:2]1"}, "about": "An equilibrium in water at 25 °C and infinite dilution, of the sort that decides what wet etches, cleans and polishes dissolve and keep in solution. A complex here has one central atom, and is given in its lowest form found, with whatever number of bound waters that has. Ions and ligands are crossed to fill series, so many of these species would really precipitate, polymerise or react further, or form too slowly to be seen, and none of that is considered.", "series": ["Binding of C₂H₃N₃, to give M(II) with 2 × 1,2,4-triazole, at a net charge of +2", "Binding of L, with a charge of 0, to give Sn(II) with 2 × L, at a net charge of +2", "Binding of C₂H₃N₃, to give Sn(II) with n × 1,2,4-triazole, at a net charge of +2"], "method": {"solvent": "There are two models of the water, both inside a continuum. The fuller one gives each solute 12 explicit outer waters, beyond any that are bound to its centre. The other has no outer waters. The continuum has no hydrogen bonds, and hydrates small or highly charged ions too weakly, so without outer waters a reaction that neutralises charge is often too favourable by many powers of ten.", "structures": "The learned potential OrbMol-v2, with a cheap continuum and corrections from DFT, searched the number of bound waters, the donors, the protons' places, the shape and the conformation. The lowest forms were then relaxed in B3LYP-D4 by PySCF, in C-PCM water with SMD's radii, with def2-SVP on H to F, def2-TZVP on heavier atoms (less the main groups' f functions), and diffuse functions on N, chalcogens and halogens. They were ranked by their free energy in ωB97M-V, the main method, less 8 kJ/mol for each bound water, which is our estimate of its gain from outer waters. The lowest was given outer waters, as were any close second and any likely form with one or two more bound waters, which may last only among outer ones. The lowest of those was then taken, by that method and the potential's vibrations, or by DFT's own where those were in doubt. It's used in every method. The model with no outer waters uses the form from which that cluster was begun, which needn't be its own lowest. Except under its clusters, a species is described below as it is with no outer waters.", "outer_waters": "The learned potential searched about 250 arrangements of the outer waters on that form, and B3LYP-D4 relaxed the whole of the likeliest cluster in which the solute keeps its protons and ligands. Its vibrations are from one-sided differences of DFT's forces, less the potential's estimate of their anharmonic error. A solute X has the chemical potential of X(H₂O)₁₂, less that of (H₂O)₁₂ at a twelfth of the liquid's concentration. One minimum so stands for the liquid's many arrangements. Bound waters may come off as it relaxes, which leaves more than 12 outer ones, and those further ones are subtracted at water's own chemical potential. The solute's conformation isn't searched again among the waters, so it may keep an inner hydrogen bond that they would really open. A free ligand, or an ion with only water's ligands, usually has the mean of two or three independent searches. Any CCSD(T) value with outer waters is ωB97M-V's, plus what CCSD(T) changes in the reaction without them, in which each proton is for this counted as H₃O⁺ less H₂O. There is none if a species has another form among the waters.", "free_energies": "All methods share the terms for nuclear motion: a rigid rotor with B3LYP-D4's unscaled harmonic vibrations, from differences of its forces, with Grimme's free-rotor entropy for modes under about 100 cm⁻¹. Small imaginary wavenumbers, which waters' nearly free turns often give, count as real. The terms include the spin's multiplicity and the symmetry number, which for a complex and its clusters is that of its donors on the nearest ideal polyhedron, halved if it's chiral and its ligand isn't. A linear complex has the whole molecule's, if that is larger. Other forms, conformers and orbital degeneracy aren't counted. Solutes are at 1 mol/L, and water is the pure liquid.", "energies": "Final energies are single points by PySCF, in the def2-TZVPD basis with density fitting, in SMD's continuum of water at 25 °C, with SMD18's radii for Br and I and at least 2 Å for each metal. Elements past Kr have def2's scalar-relativistic core potentials, and there is no other relativity, no spin–orbit coupling and no counterpoise correction. The second continuum is C-PCM, with 1.2 times the van der Waals radii (1.32 Å for H, and at least 2.4 Å for metals) and no surface tensions. The values in a vacuum are on the same structures. There most ions with two or more negative charges don't bind their last electrons, which only the basis holds in. CCSD(T) is a composite estimate of its basis limit in a vacuum, with ωB97M-V's solvation energy added: Hartree–Fock in quadruple zeta, MP2's correlation extrapolated from triple and quadruple zeta (both by PySCF), and Psi4's DLPNO-CCSD(T) less its local MP2 in triple zeta, with its normal cut-offs, but for a tight one on pairs and looser ones on triples. The bases are jun-cc-pV(n+d)Z for H, B to F and Al to Cl, cc-pwCVnZ for the d block, and aug-cc-pwCVnZ less its highest diffuse shell for the heavier p block, with core potentials from Cu on. The d block's outer cores and the heavier p block's d shells are correlated, and other cores are frozen. On 14 small reactions of ours, the local approximation was 0.014 eV (0.6% of their mean size) from canonical CCSD(T) on average, and at most 0.04 eV (3%), and bound every complex a little too weakly.", "water": "With outer waters, a water molecule's chemical potential is the step from (H₂O)₁₂ to (H₂O)₁₃, by the means of about 16 searches of each. Without them, it's that of one molecule in the continuum, at 55.34 mol/L.", "properties": "Charges, spins and Wiberg's bond orders are of ωB97M-V's orbitals in SMD, in intrinsic atomic orbitals that are built on the free atoms' Hartree–Fock orbitals. The frontier levels are that calculation's too, where the lowest empty one is often a diffuse state, and the dipole is about the centre of mass.", "tests": "Of 464 species that were searched again with twice the starts, 13 came out over 14 kJ/mol lower with outer waters, which is 2.5 powers of ten in a constant, and 13 as much higher. The largest fall was 25 kJ/mol. Of 925 searches of outer waters on ions that had several, 1 ended over 25 kJ/mol above their middle one, or the lower of two. Such a stray is left out, but wouldn't be noticed in a complex with a ligand, which nearly always has only one. In 189 reactions with no outer waters, ωB97M-V/def2-QZVPPD was 2.9 kJ/mol from the main method on average (4.2% of their free energies' mean size). In 189 reactions with no outer waters, ωB97M-V by Psi4 was 0.9 kJ/mol from the main method on average (1.3% of their free energies' mean size).", "runs": "The runs below include those on rival forms, whose warnings needn't apply to the forms that are used."}, "results": [{"model": "with 12 outer waters", "equation": "[Sn(C₂H₃N₃)(H₂O)₃]²⁺ + C₂H₃N₃ ⇌ [Sn(C₂H₃N₃)₂(H₂O)₃]²⁺", "known_error": "Against 553 binding constants that were measured, or follow from measured constants, ωB97M-V's values with 12 outer waters were 2.5 powers of ten off on average (50% of their mean size), with a mean error of +1.8. The other methods' average misses were: PBE0-D3(BJ) 3.3, r²SCAN-D4 2.9, CCSD(T) 2.5 (on 131). Between like-charged cases that differ only in the ion or the ligand, the 2741 changes were off by 67% of their measured mean size, and 92% of the 1754 of a power of ten or more had the right sign. Within one oxidation state, the 2708 changes were off by 67% of their measured mean size, and 92% of the 1736 of a power of ten or more had the right sign. The check of ωB97M-V, whose marks were 2 powers of ten, 50% and 85%, was missed. For the 270 with a ligand that we class, like this one, as binding by one donor, the mean error was +0.3, with a standard deviation of 1.9. For the 78 with this case's charges, the mean error was +2.4, with a standard deviation of 1.8. For the 15 with this ion, the mean error was +0.1, with a standard deviation of 3.9. Too few have this ligand to give an error for those.", "scatter": "Independent searches of one solute's outer waters scatter by about 6 kJ/mol, which here is a standard deviation of about 1.5 in the value.", "log₁₀ K of binding": {"ωB97M-V": -1.0, "PBE0-D3(BJ)": -0.9, "r²SCAN-D4": -1.1, "CCSD(T)": -1.4}, "agreement": "The 4 methods agree in sign, and span 0.5, or 50% of ωB97M-V's value. They share the structures and the model of the water, whose errors aren't in that spread."}, {"model": "with no outer waters", "equation": "[Sn(C₂H₃N₃)(H₂O)₃]²⁺ + C₂H₃N₃ ⇌ [Sn(C₂H₃N₃)₂(H₂O)₃]²⁺", "known_error": "Against 553 binding constants that were measured, or follow from measured constants, ωB97M-V's values with no outer waters were 9.3 powers of ten off on average (185% of their mean size), with a mean error of +9.3. The other methods' average misses were: PBE0-D3(BJ) 10.0, r²SCAN-D4 10.1, LC-ωPBE-D3(BJ) 10.4, CCSD(T) 9.1 (on 188). Between like-charged cases that differ only in the ion or the ligand, the 2741 changes were off by 121% of their measured mean size, and 93% of the 1754 of a power of ten or more had the right sign. Within one oxidation state, the 2708 changes were off by 120% of their measured mean size, and 93% of the 1736 of a power of ten or more had the right sign. The check of ωB97M-V, whose marks were 2 powers of ten, 50% and 85%, was missed. For the 270 with a ligand that we class, like this one, as binding by one donor, the mean error was +6.9, with a standard deviation of 5.1. For the 78 with this case's charges, the mean error was +4.3, with a standard deviation of 3.5. For the 15 with this ion, the mean error was +10.8, with a standard deviation of 7.8. Too few have this ligand to give an error for those.", "log₁₀ K of binding": {"ωB97M-V": -1.1, "PBE0-D3(BJ)": -0.2, "r²SCAN-D4": -0.4, "LC-ωPBE-D3(BJ)": -0.7, "CCSD(T)": -1.4}, "agreement": "The 5 methods agree in sign, and span 1.2, or 109% of ωB97M-V's value. They share the structures and the model of the water, whose errors aren't in that spread.", "in_another_continuum": {"ωB97M-V in C-PCM": 5.4}}], "free_energy's_parts_kJ_per_mol": {"ωB97M-V energy in a vacuum": -262.3, "ωB97M-V SMD solvation": 219.7, "B3LYP-D4 nuclear motion, with spin and symmetry": 49.0, "total with no outer waters": 6.4, "ωB97M-V change to the model with outer waters": -0.4, "total with 12 outer waters": 6.0}, "species": [{"species": "[Sn(C₂H₃N₃)(H₂O)₃]²⁺", "spin": "singlet", "coordination_number": 4, "shape": "distorted seesaw", "bonds_to_the_centre": [{"donor": "ring N (like atom 3) of C₂H₃N₃", "B3LYP-D4_lengths_Å": [2.292], "ωB97M-V_bond_orders": [0.46]}, {"donor": "H₂O", "B3LYP-D4_lengths_Å": [2.31, 2.46, 2.464], "ωB97M-V_bond_orders": [0.35, 0.26, 0.26]}], "ωB97M-V_charges_e": {"Sn": 1.23, "C₂H₃N₃": 0.28, "H₂O, on average": 0.16}, "the_ligands'_movable_protons_are_on": {"ring N (like atom 1)": 1}, "most_positive_proton": {"on": "O", "ωB97M-V_charge_e": 0.445, "B3LYP-D4_bond_length_Å": 0.974}, "ωB97M-V_levels_eV": {"highest filled": -10.457, "lowest empty": 0.276}, "ωB97M-V_dipole_D": 11.77, "ωB97M-V_SMD_solvation_energy_kJ_per_mol": -902.3, "CCSD_T1_diagnostic": 0.0132, "B3LYP-D4_zero_point_energy_kJ_per_mol": 353.8, "symmetry_number": 1, "searched": {"relaxations by the learned potential": 176, "constitutions ranked by DFT": 26, "forms that DFT began to relax": 9}, "other_forms": [{"form": "[Sn(C₂H₃N₃)(H₂O)₄]²⁺", "spin": "singlet", "shape": "square pyramidal", "donors": {"ring N (like atom 1) of C₂H₃N₃": 1, "H₂O": 4}, "the_ligands'_movable_protons_are_on": {"ring N (like atom 3)": 1}, "free_energy_above_it_with_no_outer_waters_kJ_per_mol": {"ωB97M-V": 7.5, "PBE0-D3(BJ)": 5.1, "r²SCAN-D4": 3.4, "LC-ωPBE-D3(BJ)": 10.9}}, {"form": "[Sn(C₂H₃N₃)(H₂O)₂]²⁺", "spin": "singlet", "shape": "trigonal pyramidal", "donors": {"ring N (like atom 1) of C₂H₃N₃": 1, "H₂O": 2}, "the_ligands'_movable_protons_are_on": {"ring N (like atom 3)": 1}, "free_energy_above_it_with_no_outer_waters_kJ_per_mol": {"ωB97M-V": 13.1, "PBE0-D3(BJ)": 10.7, "r²SCAN-D4": 13.9, "LC-ωPBE-D3(BJ)": 10.0}}], "forms_compared_with_outer_waters": {"about": "Each is from its own search, and as DFT left it. Their free energies are by ωB97M-V and the learned potential's vibrations, and are unsure by about 10 kJ/mol. ", "forms": [{"form": "[Sn(C₂H₃N₃)(H₂O)₃]²⁺", "spin": "singlet", "shape": "seesaw", "donors": {"ring N (like atom 3) of C₂H₃N₃": 1, "H₂O": 3}, "the_ligands'_movable_protons_are_on": {"ring N (like atom 1)": 1}, "free_energy_kJ_per_mol": 0}, {"form": "[Sn(C₂H₃N₃)(H₂O)₄]²⁺", "spin": "singlet", "shape": "square pyramidal", "donors": {"ring N (like atom 1) of C₂H₃N₃": 1, "H₂O": 4}, "the_ligands'_movable_protons_are_on": {"ring N (like atom 3)": 1}, "free_energy_kJ_per_mol": 17}]}, "its_clusters_with_outer_waters": [{"hydrogen_bonds_given_to_the_outer_waters": 7, "hydrogen_bonds_taken_from_them": 2, "ωB97M-V_charge_on_them_e": 0.5, "B3LYP-D4_bonds_to_the_centre_Å": {"ring N (like atom 3) of C₂H₃N₃": [2.319], "H₂O": [2.275, 2.412, 2.498]}, "ωB97M-V_chemical_potential_less_that_with_no_outer_waters_kJ_per_mol": -29.3}]}, {"species": "C₂H₃N₃", "spin": "singlet", "the_ligands'_movable_protons_are_on": {"ring N (like atom 1)": 1}, "most_positive_proton": {"on": "N", "ωB97M-V_charge_e": 0.378, "B3LYP-D4_bond_length_Å": 1.02}, "ωB97M-V_most_negative_donor's_charge_e": -0.51, "ωB97M-V_levels_eV": {"highest filled": -10.079, "lowest empty": 1.347}, "ωB97M-V_dipole_D": 4.02, "ωB97M-V_SMD_solvation_energy_kJ_per_mol": -46.5, "CCSD_T1_diagnostic": 0.0138, "B3LYP-D4_zero_point_energy_kJ_per_mol": 157.5, "symmetry_number": 1, "searched": {"relaxations by the learned potential": 132, "constitutions ranked by DFT": 2, "forms that DFT began to relax": 2}, "its_clusters_with_outer_waters": [{"hydrogen_bonds_given_to_the_outer_waters": 1, "hydrogen_bonds_taken_from_them": 3, "ωB97M-V_charge_on_them_e": -0.1, "ωB97M-V_chemical_potential_less_that_with_no_outer_waters_kJ_per_mol": 20.5}, {"hydrogen_bonds_given_to_the_outer_waters": 1, "hydrogen_bonds_taken_from_them": 3, "ωB97M-V_charge_on_them_e": -0.1, "ωB97M-V_chemical_potential_less_that_with_no_outer_waters_kJ_per_mol": 21.4}, {"hydrogen_bonds_given_to_the_outer_waters": 1, "hydrogen_bonds_taken_from_them": 2, "ωB97M-V_charge_on_them_e": -0.1, "ωB97M-V_chemical_potential_less_that_with_no_outer_waters_kJ_per_mol": 20.8}]}, {"species": "[Sn(C₂H₃N₃)₂(H₂O)₃]²⁺", "spin": "singlet", "coordination_number": 5, "shape": "irregular, and nearest to square pyramidal", "bonds_to_the_centre": [{"donor": "ring N (like atom 1) of C₂H₃N₃", "B3LYP-D4_lengths_Å": [2.331, 2.403], "ωB97M-V_bond_orders": [0.43, 0.38]}, {"donor": "H₂O", "B3LYP-D4_lengths_Å": [2.461, 2.562, 2.776], "ωB97M-V_bond_orders": [0.27, 0.23, 0.14]}], "ωB97M-V_charges_e": {"Sn": 1.12, "C₂H₃N₃, on average": 0.32, "H₂O, on average": 0.08}, "the_ligands'_movable_protons_are_on": {"ring N (like atom 3)": 2}, "most_positive_proton": {"on": "O", "ωB97M-V_charge_e": 0.427, "B3LYP-D4_bond_length_Å": 0.972}, "ωB97M-V_levels_eV": {"highest filled": -9.912, "lowest empty": 0.625}, "ωB97M-V_dipole_D": 7.52, "ωB97M-V_SMD_solvation_energy_kJ_per_mol": -729.1, "CCSD_T1_diagnostic": 0.0139, "B3LYP-D4_zero_point_energy_kJ_per_mol": 514.4, "symmetry_number": 1, "searched": {"relaxations by the learned potential": 264, "constitutions ranked by DFT": 32, "forms that DFT began to relax": 9}, "other_forms": [{"form": "[Sn(C₂H₃N₃)₂(H₂O)₂]²⁺", "spin": "singlet", "shape": "seesaw", "donors": {"ring N (like atom 1) of C₂H₃N₃": 2, "H₂O": 2}, "the_ligands'_movable_protons_are_on": {"ring N (like atom 3)": 2}, "free_energy_above_it_with_no_outer_waters_kJ_per_mol": {"ωB97M-V": -7.9, "PBE0-D3(BJ)": -8.2, "r²SCAN-D4": -6.9, "LC-ωPBE-D3(BJ)": -10.9}}, {"form": "[Sn(C₂H₃N₃)₂(H₂O)]²⁺", "spin": "singlet", "shape": "trigonal pyramidal", "donors": {"ring N (like atom 1) of C₂H₃N₃": 1, "ring N (like atom 3) of C₂H₃N₃": 1, "H₂O": 1}, "the_ligands'_movable_protons_are_on": {"ring N (like atom 3)": 1, "ring N (like atom 1)": 1}, "free_energy_above_it_with_no_outer_waters_kJ_per_mol": {"ωB97M-V": -1.9, "PBE0-D3(BJ)": -2.9, "r²SCAN-D4": 2.7, "LC-ωPBE-D3(BJ)": -9.8}}], "B3LYP-D4_harmonic_wavenumbers_cm⁻¹": "26 30 39 46 67 101 107 111 122 126 133 140 156 173 188 193 200 209 217 287 378 379 391 516 565 624 628 682 690 698 699 816 827 878 884 903 909 981 982 990 993 1070 1072 1125 1125 1152 1156 1228 1230 1347 1350 1441 1444 1541 1545 1568 1572 1580 1581 1584 3287 3288 3298 3303 3349 3355 3572 3575 3758 3785 3793 3838", "B3LYP-D4_atoms_Å": "Sn 0.000 0.000 0.000; C 0.985 -2.419 3.508; N 0.934 -3.472 2.648; C 0.635 -2.965 1.434; N 0.511 -1.660 1.556; N 0.729 -1.310 2.858; H 1.207 -2.504 4.570; H 0.522 -3.543 0.520; C 4.427 -0.360 -0.146; N 4.434 0.751 0.639; C 3.141 1.088 0.838; N 2.384 0.218 0.202; N 3.190 -0.695 -0.420; H 5.323 -0.876 -0.485; H 2.798 1.934 1.429; O 0.255 1.235 2.113; O -2.351 -0.706 1.297; O 0.975 -1.894 -1.423; H -0.593 1.623 2.388; H 1.941 -1.717 -1.290; H -3.013 -0.002 1.202; H 1.090 -4.456 2.874; H 0.441 0.504 2.756; H 5.254 1.238 1.005; H 0.800 -1.712 -2.361; H -2.237 -0.806 2.256", "forms_compared_with_outer_waters": {"about": "Each is from its own search, and as DFT left it. Their free energies are by ωB97M-V and the learned potential's vibrations, and are unsure by about 10 kJ/mol. ", "forms": [{"form": "[Sn(C₂H₃N₃)₂(H₂O)₃]²⁺", "spin": "singlet", "shape": "square pyramidal", "donors": {"ring N (like atom 1) of C₂H₃N₃": 2, "H₂O": 3}, "the_ligands'_movable_protons_are_on": {"ring N (like atom 3)": 2}, "free_energy_kJ_per_mol": 0}, {"form": "[Sn(C₂H₃N₃)₂(H₂O)₂]²⁺", "spin": "singlet", "shape": "seesaw", "donors": {"ring N (like atom 1) of C₂H₃N₃": 2, "H₂O": 2}, "the_ligands'_movable_protons_are_on": {"ring N (like atom 3)": 2}, "free_energy_kJ_per_mol": 18}]}, "its_clusters_with_outer_waters": [{"hydrogen_bonds_given_to_the_outer_waters": 5, "hydrogen_bonds_taken_from_them": 1, "ωB97M-V_charge_on_them_e": 0.36, "B3LYP-D4_bonds_to_the_centre_Å": {"ring N (like atom 1) of C₂H₃N₃": [2.311, 2.368], "H₂O": [2.405, 2.476, 2.742]}, "ωB97M-V_chemical_potential_less_that_with_no_outer_waters_kJ_per_mol": -8.8}], "the_first_cluster's_B3LYP-D4_atoms_Å": "Sn 0.000 0.000 0.000; C 0.801 -1.517 4.013; N 0.552 -2.734 3.460; C 0.284 -2.502 2.160; N 0.370 -1.204 1.937; N 0.696 -0.577 3.104; H 1.053 -1.363 5.061; H 0.039 -3.263 1.424; C 4.393 -0.385 -0.095; N 4.403 0.804 0.566; C 3.109 1.147 0.732; N 2.351 0.210 0.198; N 3.157 -0.761 -0.328; H 5.289 -0.931 -0.382; H 2.759 2.049 1.230; O 0.128 1.721 1.776; O -2.280 -1.399 0.600; O 0.833 -2.085 -0.861; H -0.821 1.952 1.952; H 1.806 -1.940 -0.925; H -3.007 -0.964 0.127; H 0.561 -3.671 3.945; H 0.413 1.182 2.553; H 5.243 1.344 0.880; H 0.477 -2.231 -1.776; H -2.454 -1.198 1.552; O -2.519 2.088 2.220; H -3.149 1.984 1.455; H -2.833 2.854 2.723; O -0.486 -2.497 -3.172; H -0.894 -1.723 -3.640; H -0.153 -3.087 -3.865; O -5.389 -0.500 1.763; H -5.477 -1.335 1.279; H -4.598 -0.621 2.333; O 2.420 -6.733 3.414; H 2.110 -7.025 2.541; H 2.640 -7.555 3.880; O -4.478 -1.917 -2.056; H -3.759 -2.546 -1.794; H -5.142 -1.987 -1.354; O -2.334 -3.462 -1.295; H -1.668 -3.181 -1.962; H -2.168 -2.888 -0.519; O -2.917 -0.490 3.086; H -2.708 0.466 2.957; H -2.543 -0.745 3.943; O 6.662 2.180 1.377; H 6.702 3.099 1.067; H 6.752 2.243 2.342; O 0.618 -5.140 4.736; H -0.239 -5.591 4.763; H 1.228 -5.762 4.267; O -3.259 0.509 -2.169; H -2.430 0.410 -1.675; H -3.709 -0.374 -2.087; O -1.730 -0.398 -4.383; H -2.304 0.019 -3.702; H -1.140 0.310 -4.683; O -4.344 1.614 0.277; H -4.772 0.836 0.705; H -4.017 1.288 -0.588"}], "run_times": ["a search by a learned potential (OrbMol-v2, with a cheap continuum), with single points and forces by B3LYP-D4 in C-PCM water in PySCF (24 atoms): 924 s on 8 vCPUs (AMD EPYC).", "relaxation of the likeliest forms by B3LYP-D4 in C-PCM water, in PySCF, 3 runs (18 to 26 atoms): 91 to 861 s each on 8 vCPUs (AMD EPYC, Intel Xeon).", "a search by a learned potential (OrbMol-v2, with a cheap continuum), with single points by B3LYP-D4 in C-PCM water in PySCF, 2 runs (3 to 8 atoms): 18 to 58 s each on 8 vCPUs (AMD EPYC).", "relaxation of the likeliest forms by B3LYP-D4 in C-PCM water, in PySCF, 2 runs (3 to 8 atoms): 17 to 44 s each on 4 vCPUs (AMD EPYC).", "vibrations by B3LYP-D4 in C-PCM water, in PySCF, 2 runs (3 to 8 atoms): 5 to 62 s each on 4 vCPUs (AMD EPYC).", "def2-TZVPD single points in PySCF, in four functionals in SMD water, and in ωB97M-V also in C-PCM and a vacuum, 9 runs (3 to 24 atoms): 11 to 1,048 s each on 4 vCPUs (AMD EPYC, Intel Xeon).", "vibrations by B3LYP-D4 in C-PCM water, in PySCF, 6 runs (15 to 26 atoms): 192 to 935 s each on 16 vCPUs (AMD EPYC).", "a search of outer waters by a learned potential (OrbMol-v2, with a cheap continuum), 7 runs (44 to 62 atoms): 633 to 1,305 s each on 32 vCPUs (AMD EPYC, Intel Xeon).", "relaxation with outer waters by B3LYP-D4 in C-PCM water, in PySCF, 6 runs (44 to 59 atoms): 395 to 1,233 s each on 16 vCPUs (AMD EPYC).", "def2-TZVPD single points in PySCF, in three functionals in SMD water, 3 runs (57 to 62 atoms): 679 to 1,265 s each on 32 vCPUs (AMD EPYC).", "def2-TZVPD single points in PySCF, in three functionals in SMD water, 4 runs (44 to 54 atoms): 509 to 1,168 s each on 16 vCPUs (AMD EPYC).", "vibrations with outer waters by B3LYP-D4 in C-PCM water, in PySCF, 8 runs (44 to 62 atoms): 1,163 to 2,387 s each on 32 vCPUs (AMD EPYC, Intel Xeon).", "a search by a learned potential (OrbMol-v2, with a cheap continuum), with single points and forces by B3LYP-D4 in C-PCM water in PySCF (26 atoms): 788 s on 16 vCPUs (AMD EPYC).", "def2-TZVPD single points in PySCF, in four functionals in SMD water, and in ωB97M-V also in C-PCM and a vacuum (26 atoms): 803 s on 8 vCPUs (Intel Xeon).", "relaxation with outer waters by B3LYP-D4 in C-PCM water, in PySCF (62 atoms): 1,023 s on 32 vCPUs (AMD EPYC)."]}